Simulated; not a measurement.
{"formula": "LaMnGe3", "space_group": "I4mm", "property": "plasma frequency and Fermi velocity", "method": {"name": "r²SCAN", "program": "The DFT code and BoltzTraP2 26.3.1", "known_error": "In our tests on 28 metals, its plasma frequencies missed the measured ones by 13% in the median and were mostly too high, most of all in the magnets Fe and FeSn, at 1.7 and 2.6 times the measured."}, "notes": ["BoltzTraP2 interpolated the bands from 1093 irreducible k-points. The sums over the Fermi surface are at 300 K, without spin–orbit coupling, averaged over magnetic domains. The plasma frequency is Drude's, unscreened. All electrons are taken to have one mean free path λ, which isn't calculated. Correlations that make electrons heavier are left out.", "These are the figures of the magnetic order that is given, and can change much with that order.", "The remaining notes are on the crystal's structure and ground state.", "A non-collinear magnetic order, of which none was calculated, may be lower.", "r²SCAN can give a metal moments that are too large, or that the real one lacks, and can choose the wrong order."], "caution": "The crystal's structure or ground state is in some doubt; see the notes after the results.", "values": {"plasma_frequency_eV": 1.86, "rms_fermi_velocity_1e5_m_per_s": 2.39, "resistivity_times_mean_free_path_1e-16_ohm_m2": 37.0, "lowest_plasma_frequency_eV": 1.38, "highest_plasma_frequency_eV": 2.05, "resistivity_times_mean_free_path_along_best_axis_1e-16_ohm_m2": 31.5, "resistivity_times_mean_free_path_along_worst_axis_1e-16_ohm_m2": 57.1}, "structure": {"cell": {"a": 4.496, "c": 9.972}, "sites": [["La", "2a", 0, 0, 0], ["Mn", "2a", 0, 0, 0.3334], ["Ge", "2a", 0, 0, 0.5737], ["Ge", "4b", 0, 0.5, 0.2359]], "relaxed_in": "r²SCAN", "starting_structure": "a calculated one from the Alexandria database"}, "ground_state": {"method": "r²SCAN", "program": "dft", "energy_above_hull_meV_per_atom": 115, "magnetic_order": "antiferromagnetic", "kind_of_order_is_decided_in_this_method": false}, "notes_on_the_results": {"notes": ["The plasma frequency is 2.05 eV in the ab plane and 1.38 along c, with a root mean square of 1.86. On their own k-mesh, these sums have 0.46 states per eV and atom at the Fermi level.", "The resistivity times λ is 31.5 × 10⁻¹⁶ Ω m² in the ab plane and 57.1 along c, with a harmonic mean of 37.0.", "The remaining notes are on the crystal's structure and ground state.", "Another structure of this formula, one built by analogy with a form of LaCrGe₃, in space group P6_3/mmc, lies 65 meV per atom below the crystal.", "The magnetic order is undecided, since the lowest states are too close to rank with confidence.", "In its magnetic order, a distortion strains the crystal by up to 0.7% and shifts atoms by up to 0.07 Å, which is averaged out in the structure that is given."]}, "run_times": {"this_property": ["r²SCAN single point with band energies, 8 runs (20 atoms, 256 k-points, spin-polarised): from 82 s (bands at 64 k-points) to 6.8 min (bands at 547 k-points) on 16 vCPUs (AMD EPYC), summing to 36 min.", "BoltzTraP2, band interpolation and Boltzmann transport, 4 runs (20 atoms, 18 bands): from 5 s (64 irreducible k-points) to 7 s (1,093 irreducible k-points) on 4 vCPUs (AMD EPYC), summing to 22 s.", "Together these used 9.7 vCPU-hours."]}}